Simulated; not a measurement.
{"formula": "TlPuSe2", "space_group": "P6_3/mmc", "property": "relaxed structure and formation energy", "method": {"name": "r²SCAN+rVV10", "program": "dft", "known_error": "On compounds of Pa to Cm in our tests, with or without rVV10, it missed over 50 measured formation enthalpies by 0.07 to 0.08 eV per atom and 147 volumes by 2.2% on average."}, "notes": ["A learned potential took the relaxation's first steps, and DFT finished it. No distortion of lower symmetry was looked for, except any that an order of spins or orbitals brings, so the crystal may be unstable against one.", "The values with spin–orbit coupling rest on a further run, with no atom moved and the spins started along c. All the others leave it out. With Pa to Cm we haven't tested the coupling's effect on the formation energy against measurement, and it can differ much between functionals and between programs.", "The hull is built from a list of measured and predicted phases of these elements, in the same method. Most of those were relaxed by a learned potential and then loosely by DFT, which in a few left the potential's cell as it was.", "In our tests the cohesive energies of Th to Cm missed by up to 1 eV per atom.", "Without spin–orbit coupling, which lowers free atoms of Tl, Pb, Bi and Po, the cohesive energy is too high.", "The density takes Pu's mass number as 244.", "A partly filled 5f shell has several states in r²SCAN, and a calculation can end in one that is up to 0.1 eV per atom above the lowest, with another gap and another ranking of the magnetic orders.", "The moments on plutonium are the spins alone, without the orbital moment, which opposes the spin and is usually as large or larger. The real moments on plutonium, and their order, may be quite different, or they may vanish. With five 5f electrons plutonium's real moment is about 1 μB at most, and with six it is zero, so a larger spin here doesn't mean a larger real moment.", "Plutonium has no stable isotope, so this crystal is radioactive.", "r²SCAN+rVV10 can choose the wrong magnetic order, or give one to a crystal that really has none."], "caution": "Some of these results are doubtful; see the notes after them.", "structure": {"cell": {"a": 4.251, "c": 15.289}, "sites": [["Tl", "2c", "1/3", "2/3", 0.25], ["Pu", "2a", 0, 0, 0], ["Se", "4f", "1/3", "2/3", 0.604]], "relaxed_in": "r²SCAN+rVV10", "before_relaxation": {"source": "a calculated one from the Alexandria database", "space_group": "P6_3/mmc", "cell": {"a": 4.235, "c": 15.442}, "sites": [["Tl", "2c", "1/3", "2/3", 0.25], ["Pu", "2a", 0, 0, 0], ["Se", "4f", "1/3", "2/3", 0.6011]]}}, "values": {"formation_energy_eV_per_atom": -1.39, "energy_above_hull_meV_per_atom": 0, "cohesive_energy_eV_per_atom": 4.26, "band_gap_eV": 0.27, "gap_is_direct": false, "least_direct_gap_eV": 0.78, "density_g_per_cm3": 8.42, "volume_Å3_per_atom": 29.91, "magnetic_order": "antiferromagnetic", "kind_of_order_is_decided_in_this_method": false, "net_moment_μB_per_formula_unit": 0.0, "formation_energy_with_spin_orbit_eV_per_atom": -1.335, "band_gap_with_spin_orbit_eV": 0.3, "dimensions_of_bonding": 3, "is_polar": false, "nearest_neighbours_Å": {"Pu–Se": 2.92, "Tl–Se": 3.32}, "neighbours": {"Tl": "6 Se at 3.32 Å [TlSe₆ trigonal prism]", "Pu": "6 Se at 2.92 Å [PuSe₆ octahedron, angles 87 to 93°]", "Se": "3 Pu at 2.92 Å and 3 Tl at 3.32 Å"}, "lowest_mixture_of_other_formulas": [{"formula": "Tl3PuSe3", "space_group": "P2_1/m", "share_of_atoms": 0.583, "formation_energy_eV_per_atom": -0.97, "structure_is_from": "Alexandria"}, {"formula": "Pu2Se3", "space_group": "Pnma", "share_of_atoms": 0.417, "formation_energy_eV_per_atom": -1.929, "structure_is_from": "the Materials Project"}], "energy_above_that_mixture_meV_per_atom": -21}, "notes_on_the_results": {"notes": ["Through its 6 Se, Tl shares edges with 6 Tl and 6 Pu, and corners with 6 Pu. Through its 6 Se, Pu shares edges with 6 Tl and 6 Pu, and corners with 6 Tl.", "The formation energy is relative to hcp Tl, distorted δ-Pu (not its usual form, antiferromagnetic in r²SCAN+rVV10, unlike the real metal) and trigonal Se.", "Another structure of this formula, one from Alexandria in space group R-3m, lies 4 meV per atom below the crystal, which counts as a tie, and has nearly the same volume.", "The magnetic order is undecided, since the lowest states are too close to rank with confidence.", "The gap depends on the order: in r²SCAN+rVV10 and on the same k-points, another state, with a net moment of 5.0 μB per formula unit, has a gap that is 0.11 eV narrower.", "A distortion to a lower symmetry strains the crystal by up to 0.7% and shifts atoms by up to 0.03 Å, which is averaged out in the structure that is given.", "The band gap is indirect, from Γ to a point near k = (0.33, 0.32, 0.5). The least direct gap lies at a point near k = (0.32, 0.32, 0.5). r²SCAN puts the filled 5f levels of plutonium too high and the empty ones too low, so the real gap may be much wider than r²SCAN's. Here k is in the reciprocal axes of the conventional cell.", "Spin–orbit coupling changes the gap by at most a third, and on average narrows the direct gaps by under a third of the least one, so the bands are taken not to be inverted by it."]}, "run_times": {"relaxation_and_ground_state": ["The learned potential PET-OMat, first guess at the structure, which DFT may not use (8 atoms): 11 s on 4 vCPUs (AMD EPYC).", "r²SCAN+rVV10 single point, 4 runs (8 atoms, spin-polarised): from 49 s to 77 s (both of those: 192 k-points, light settings) on 4 vCPUs (Intel Xeon), summing to 4.3 min.", "r²SCAN+rVV10 single point, 10 runs (spin-polarised): from 42 s (8 atoms, 168 k-points) to 7.5 min (32 atoms, 48 k-points, light settings) on 16 vCPUs (Intel Xeon), summing to 26 min.", "r²SCAN+rVV10 relaxation, 8 runs (spin-polarised): from 66 s (8 atoms, 576 k-points, 4 steps) to 26 min (32 atoms, 108 k-points, 4 steps) on 16 vCPUs (Intel Xeon), summing to 73 min.", "r²SCAN+rVV10 single point with band energies, 3 runs (8 atoms, 168 k-points, spin-polarised): from 58 s (bands at 34 k-points) to 65 s (bands at 32 k-points) on 16 vCPUs (Intel Xeon), summing to 3.1 min.", "r²SCAN+rVV10 single point with band energies (8 atoms, 48 k-points, bands at 13 k-points, spin-polarised): 85 s on 4 vCPUs (Intel Xeon).", "r²SCAN+rVV10+SOC single point with band energies, 2 runs (8 atoms, 48 k-points): 3.2 min (bands at 13 k-points) and 6.8 min (with a search for the band edges over many further k-points) on 16 vCPUs (Intel Xeon).", "Together these used 30 vCPU-hours."]}}